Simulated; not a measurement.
{"formula": "BaAl2Si2", "space_group": "I4/mmm", "property": "optical response and colour of a metal", "method": {"name": "r²SCAN", "program": "dft", "known_error": "In our tests on 21 metals, its reflectance near 633 nm missed the measured one by 4 percentage points in the median, but by 19 to 28 in copper, TiN and AuAl₂, and in an earlier test by 38 in VN."}, "notes": ["The spectrum is that of independent particles, without local fields or spin–orbit coupling. The free electrons' damping isn't calculated, but taken as 0.1 eV. The transitions between bands are smeared by 0.1 eV, and their lifetimes, which would smooth peaks and dips, are left out.", "A reflectance is a flat surface's at normal incidence, and the colour is that of its mirror reflection in daylight. They and ε are means over polarisations. The film is free-standing and has that mean ε, and the sunlight is AM1.5G. The sphere is far smaller than the wavelength, and a value for a range is a mean over photon energy. The dip is the lowest clear local minimum from 390 to 750 nm, and its place is only rough.", "The lowest plasmon is taken as the first energy at which ε₁ rises through zero with an ε₂ under 2, or under 5 if that zero is sharp. The strongest peak of energy loss can lie far higher. Over 8 eV ε₁ often grazes zero, so the plasmon can be many eV wide, and another zero could have counted. Its energy hasn't been tested against measurement.", "The remaining notes are on the crystal's structure and ground state.", "A crystal with this formula and space group has been made, but this one began from another, predicted structure, and needn't have the same arrangement of atoms."], "structure": {"cell": {"a": 4.675, "c": 10.212}, "sites": [["Ba", "2a", 0, 0, 0], ["Al", "4e", 0, 0, 0.3662], ["Si", "4d", 0, 0.5, 0.25]], "relaxed_in": "r²SCAN", "starting_structure": "a calculated one from the Alexandria database"}, "values": {"unscreened_plasma_energy_of_free_electrons_eV": 6.36, "least_unscreened_plasma_energy_over_polarisations_eV": 2.07, "polarisation_of_plasmon_and_onset": "across c", "lowest_plasmon_eV": 12.54, "interband_onset_eV": null, "reflectance_percent": {"450 nm": 55, "550 nm": 54, "633 nm": 55, "650 nm": 55}, "permittivity_at_633_nm": {"ε1": 2.8, "ε2": 20}, "dip_in_reflectance": {"wavelength_nm": 580, "reflectance_percent": 54}, "interband_ε2": {"0.5 eV": 30, "0.75 eV": 12, "1 eV": 7.0, "1.25 eV": 6.5, "1.5 eV": 12, "2 eV": 20, "3 eV": 19, "5 eV": 5.9}, "colour_CIELAB": {"L*": 79, "a*": 0, "b*": 0, "C*": 1}, "sunlight_absorbed_by_an_opaque_piece_percent": 38, "daylight_through_a_10_nm_film_percent": 22, "width_of_hyperbolic_range_eV": 0.83, "absorption_of_a_small_sphere_in_water_um2_per_um3": {"400 to 700 nm": 13, "700 to 1350 nm": 4.4}, "mean_interband_ε2_from_800_to_2500_nm": 11}, "ground_state": {"method": "r²SCAN", "program": "dft", "energy_above_hull_meV_per_atom": 130, "magnetic_order": "none"}, "notes_on_the_results": {"notes": ["The free electrons' plasma energy is 6.36 eV (7.6 across c and 2.1 along c). The plasmon is given for light polarised across c, where the crystal conducts best. With the transitions between bands, the lowest plasmon lies at 12.54 eV, where that polarisation's ε₁ rises through zero and ε₂, with the free electrons' part, is 0.31.", "Up to 8 eV, the mean ε₂ of the transitions between bands has a local peak of 20 at 2.1 eV. For light polarised across c, the ε₂ of the transitions between bands is already over 1 at 0.3 eV, the lowest energy that is looked at, so no onset is given. A clear window, in which it stays under 1 just above the plasmon, is looked for only where the plasmon lies under 5 eV.", "At 633 nm, by axis, ε is −3.4 + 17i across c and 15 + 27i along c.", "The absorption of a small sphere of it in water has no strong, clear peak between 0.5 and 5 eV, but rises to 74 μm² per μm³ by 5 eV. The sphere's plasmon needs ε₁ near −3.5 and a small ε₂.", "From 0.64 eV to 1.47 eV the crystal is hyperbolic: ε₁ is negative for one polarisation and positive for another, and in both larger in size than ε₂. The loss matters least at 1.03 eV, where ε is −48 + 13i across c and 18 + 5.1i along c. Its lower end is set by the positive ε₁, and just beyond it ε is 6.9 + 7.1i along c. Its upper end is set by the negative ε₁, and just beyond it ε is −9.9 + 11i across c.", "The remaining notes are on the crystal's structure and ground state.", "The crystal lies 130 meV per atom above another structure of this formula, a measured one (COD 4308097) in space group Pnma."]}, "run_times": {"this_property": ["r²SCAN single point with independent-particle optics (5 atoms, 600 k-points, 51 bands, k·p interpolation between the k-points): 35 s on 4 vCPUs (Intel Xeon)."]}}